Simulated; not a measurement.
{"formula": "Nb6IrSb", "space_group": "Pm-3", "property": "orbital make-up of the electronic states", "method": {"name": "r²SCAN, with Löwdin's projections of the states", "program": "our DFT code", "known_error": "In our tests on 61 crystals, our DFT code and VASP agreed within 0.05 eV on a centre and 1 point on a share nine times in ten, but another choice of orbitals often changes a share by 10 to 60% of itself, and typically moves a centre by 0.1 eV, or by 0.3 for an early metal's d and 0.7 for a metal's p."}, "notes": ["Our DFT code projects the states on free atoms' orbitals, made orthogonal by Löwdin's method, and our own script averages over energy, so counts and shares are approximate.", "A shell's centre is the mean energy of the middle 80% of its filled states, over all its element's atoms, and its marks are the means around their 10% and 90% points. Its count includes its share of the bonds, so a formally empty shell has one too.", "Energies are from the Fermi level, and states are counted down to −12 eV, or −17 for Nb 4d, Sb 5s and Sb 5p. A shell may have gaps between its marks, so its centre is a mean and needn't be a level. Weight in a distant band can pull a mark far out, and the centre too.", "Densities of states are of both spins, and are converged to about 5%, except beside narrow peaks and in dips. Those at the Fermi level are averaged over about 0.1 eV, so beside a steep edge they take in its tail.", "The rest of the states lies in shells that aren't named, such as most elements' outer s, or in no orbital, as between the atoms. Most metals' empty p shells aren't projected on, so their neighbours' counts and shares take in part of that weight.", "These states are calculated without spin–orbit coupling, which would split Ir 5d and Sb 5p."], "values": {"filled_shells": {"Nb 4d": {"electrons_per_atom": 4.3, "centre_eV": -2.29, "lower_mark_eV": -4.8, "upper_mark_eV": -0.5}, "Ir 5d": {"electrons_per_atom": 7.7, "centre_eV": -3.44, "lower_mark_eV": -4.4, "upper_mark_eV": -1.6}, "Sb 5s": {"electrons_per_atom": 1.3, "centre_eV": -11.07, "lower_mark_eV": -11.3, "upper_mark_eV": -7.4}, "Sb 5p": {"electrons_per_atom": 3.3, "centre_eV": -4.65, "lower_mark_eV": -5.8, "upper_mark_eV": -2.2}}, "states_at_the_fermi_level_per_eV_per_atom": 1.11, "mean_states_per_eV_per_atom_in_ranges_from_the_fermi_level": {"−1.5 to 0 eV": 0.85, "−0.3 to 0 eV": 0.94, "0 to 0.3 eV": 1.31, "0 to 1.5 eV": 0.69}, "shares_at_the_fermi_level_percent": {"Nb 4d": 77, "Ir 5d": 9, "Sb 5p": 3, "the rest": 11}, "states_at_the_fermi_level_per_eV_per_atom_of_its_element": {"Nb 4d": 1.14, "Ir 5d": 0.8, "Sb 5s": 0.043, "Sb 5p": 0.25}}, "structure": {"cell": {"a": 5.216}, "sites": [["Nb", "6f", 0.2444, 0, 0.5], ["Ir", "1a", 0, 0, 0], ["Sb", "1b", 0.5, 0.5, 0.5]], "relaxed_in": "r²SCAN", "starting_structure": "a calculated one from the Open Quantum Materials Database"}, "ground_state": {"method": "r²SCAN", "program": "our DFT code", "energy_above_hull_meV_per_atom": 93, "magnetic_order": "none"}, "notes_on_the_results": {"notes": ["Within 1.5 eV of the Fermi level the density of states, per eV and atom and averaged over about 0.1 eV, is highest (1.55) at +0.15 eV. It stays above half of that from −0.23 to +0.42 eV. Within 1.5 eV of the Fermi level it is lowest (0.35) at +0.85 eV."]}, "run_times": {"this_property": ["Our DFT code, r²SCAN single point with density of states (8 atoms, 7×7×7 k-mesh, 13×13×13 k-mesh for the density of states): 32 s on 4 vCPUs (Intel Xeon)."]}}